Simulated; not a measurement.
{"formula": "LaSe2S", "space_group": "Cmcm", "property": "relaxed structure and formation energy", "method": {"name": "r²SCAN+rVV10", "program": "dft", "known_error": "On layered crystals in our tests, it missed measured formation enthalpies by 0.08 eV per atom and volumes by 1.9% on average. Its competing phases and elements may have used any of our builds. Put on one zero, their energies agreed within 0.13 meV per atom in nine of ten, but about one magnetic run in fifty ended in another state."}, "notes": ["A learned potential took the relaxation's first steps, and DFT finished it. No distortion of lower symmetry was looked for, except any that an order of spins or orbitals brings, so the crystal may be unstable against one.", "The hull is built from a list of measured and predicted phases of these elements, in the same method. Most of those were relaxed by a learned potential and then loosely by DFT, which in a few left the potential's cell as it was.", "The states at the Fermi level are averaged over about 0.1 eV.", "A label such as Se1 counts that element's sites, in the structure's order.", "The formation energy is relative to double hcp La, trigonal Se and orthorhombic S₈.", "Our list of phases has no other structure of this formula, so none was compared."], "structure": {"cell": {"a": 3.948, "b": 24.65, "c": 3.972}, "sites": [["La", "4c", 0, 0.1741, 0.25], ["Se", "4c", 0, 0.5716, 0.25], ["Se", "4c", 0, 0.9284, 0.25], ["S", "4c", 0, 0.2956, 0.25]], "relaxed_in": "r²SCAN+rVV10", "before_relaxation": {"source": "a calculated one from the Alexandria database", "space_group": "Cmcm", "cell": {"a": 3.988, "b": 26.38, "c": 3.979}, "sites": [["La", "4c", 0, 0.1793, 0.25], ["Se", "4c", 0, 0.5831, 0.25], ["Se", "4c", 0, 0.9169, 0.25], ["S", "4c", 0, 0.2932, 0.25]]}}, "values": {"formation_energy_eV_per_atom": -1.56, "energy_above_hull_meV_per_atom": 38, "cohesive_energy_eV_per_atom": 4.74, "band_gap_eV": 0.0, "states_at_fermi_level_per_eV_per_atom": 0.17, "unenhanced_sommerfeld_coefficient_mJ_per_K2_per_mol_of_atoms": 0.4, "density_g_per_cm3": 5.65, "volume_Å3_per_atom": 24.16, "magnetic_order": "none", "dimensions_of_bonding": 2, "is_polar": false, "nearest_neighbours_Å": {"Se–Se": 2.8, "La–S": 2.9}, "neighbours": {"La": "5 S (4 at 2.90 and 1 at 3.00 Å) and 4 Se at 3.21 Å", "Se1": "4 Se at 2.80 Å and 2 La at 3.21 Å", "Se2": "4 Se at 2.80 Å and 2 La at 3.21 Å", "S": "5 La (4 at 2.90 and 1 at 3.00 Å)"}, "shortest_distances_of_other_pairs_Å": {"La–La": 3.95}, "lowest_mixture_of_other_formulas": [{"formula": "LaSeS", "space_group": "P2_1/c", "share_of_atoms": 0.75, "formation_energy_eV_per_atom": -2.13, "structure_is_from": "the Materials Project"}, {"formula": "Se", "share_of_atoms": 0.25}], "energy_above_that_mixture_meV_per_atom": 38}, "notes_on_the_results": {"notes": ["Through its 4 Se and 5 S, La shares faces with 4 La, edges with 4 La, and corners with 4 La.", "The strongest bonds, judged by their lengths, form layers, and the shortest contact between those is Se–Se at 4.05 Å.", "No lower state came from starting with parallel spins."]}, "run_times": {"relaxation_and_ground_state": ["The learned potential PET-MAD, first guess at the structure, which DFT may not use (8 atoms): 10 s on 4 vCPUs (AMD EPYC).", "r²SCAN+rVV10 single point, 2 runs (8 atoms): 13 s (243 k-points, light settings) and 17 s (60 k-points, spin-polarised) on 4 vCPUs (AMD EPYC).", "r²SCAN+rVV10 single point, 2 runs (8 atoms, 243 k-points, spin-polarised, light settings): 7 s each on 16 vCPUs (AMD EPYC).", "r²SCAN+rVV10 relaxation, 3 runs (8 atoms): from 7 s (200 k-points, 2 steps) to 17 s (200 k-points, 8 steps) on 16 vCPUs (AMD EPYC), summing to 40 s.", "r²SCAN+rVV10 single point with band energies (8 atoms, 240 k-points, bands at 270 k-points): 11 s on 16 vCPUs (AMD EPYC).", "Together these used 20 vCPU-minutes."]}}